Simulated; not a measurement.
{"formula": "MgTiMo(PO4)3", "space_group": "R3c", "property": "electric field gradients and quadrupole couplings", "method": {"name": "r²SCAN+U (U = 1.4 eV on Ti and 2.7 eV on Mo)", "program": "dft", "known_error": "In our tests on 74 crystals, none a known magnet or with a U, 83 quadrupole couplings lay typically 10% from the measured ones, but small ones can be far off, and in four salts with nearly degenerate d orbitals Fe's Mössbauer splittings were mostly 1.6 to 3 times too large."}, "notes": ["The gradients are for atoms at rest. Vzz is the tensor's principal value of largest size. A coupling is the size of eQVzz/h, for the isotope's tabulated quadrupole moment Q (Stone, IAEA, INDC(NDS)-0833, 2021). A site's number counts its element's sites in the structure's order.", "The gradients are those of the magnetic state, whose order, uneven filling of the orbitals or slight distortion can give a site a gradient or an asymmetry that the structure's symmetry forbids. Where it makes a site's atoms differ, the largest is given. An NQR line leaves out the hyperfine field of that order, which would split it.", "The remaining notes are on the crystal's structure and ground state.", "The gap in r²SCAN+U may be too narrow, but a U on Mo or W can also open a gap in a crystal that is really a metal.", "r²SCAN+U can choose the wrong magnetic order, or give one to a crystal that really has none."], "caution": "Some of these results are doubtful; see the notes after them.", "structure": {"cell": {"a": 8.663, "c": 20.751}, "sites": [["Mg", "6a", 0, 0, -0.0015], ["Ti", "6a", 0, 0, 0.1441], ["Mo", "6a", 0, 0, 0.3573], ["P", "18b", 0.0084, 0.3013, 0.2489], ["O", "18b", 0.0111, 0.1877, 0.9246], ["O", "18b", 0.0246, 0.2152, 0.3088], ["O", "18b", 0.1434, 0.4782, 0.8555], ["O", "18b", 0.1736, 0.4886, 0.2389]], "relaxed_in": "r²SCAN+U (U = 1.4 eV on Ti and 2.7 eV on Mo)", "starting_structure": "a calculated one from the Materials Project"}, "values": {"sites": {"Mg": {"Vzz_1e21_V_per_m2": -0.84, "asymmetry": 0.0, "isotope": "25Mg", "quadrupole_coupling_size_MHz": 4.03, "highest_NQR_line_MHz": 1.21}, "Ti": {"Vzz_1e21_V_per_m2": 0.151, "asymmetry": 0.0, "Vzz_axis": "along c", "isotope": "49Ti", "quadrupole_coupling_size_MHz": 0.901, "highest_NQR_line_MHz": 0.193}, "Mo": {"Vzz_1e21_V_per_m2": 2.18, "asymmetry": 0.0, "isotope": "95Mo", "quadrupole_coupling_size_MHz": 1.16, "highest_NQR_line_MHz": 0.348}, "P": {"Vzz_1e21_V_per_m2": 2.27, "asymmetry": 0.85}, "O1": {"Vzz_1e21_V_per_m2": 9.95, "asymmetry": 0.57, "isotope": "17O", "quadrupole_coupling_size_MHz": 6.16, "highest_NQR_line_MHz": 1.75}, "O2": {"Vzz_1e21_V_per_m2": 9.88, "asymmetry": 0.21, "isotope": "17O", "quadrupole_coupling_size_MHz": 6.12, "highest_NQR_line_MHz": 1.82}, "O3": {"Vzz_1e21_V_per_m2": 10.2, "asymmetry": 0.07, "isotope": "17O", "quadrupole_coupling_size_MHz": 6.32, "highest_NQR_line_MHz": 1.89}, "O4": {"Vzz_1e21_V_per_m2": 9.25, "asymmetry": 0.7, "isotope": "17O", "quadrupole_coupling_size_MHz": 5.73, "highest_NQR_line_MHz": 1.59}}}, "ground_state": {"method": "r²SCAN+U", "program": "dft", "energy_above_hull_meV_per_atom": 34, "magnetic_order": "ferromagnetic", "kind_of_order_is_decided_in_this_method": false}, "notes_on_the_results": {"notes": ["Where the asymmetry is near 1, Vzz's sign and axis say little.", "The remaining notes are on the crystal's structure and ground state.", "The magnetic order is undecided, since the lowest states are too close to rank with confidence.", "The gap depends on the order: in r²SCAN+U and on the same k-points, another state, with opposed spins and no net moment, has a gap that is 0.17 eV wider."]}, "run_times": {"this_property": ["r²SCAN+U single point with electric field gradients (36 atoms, 108 k-points, spin-polarised): 46 s on 16 vCPUs (AMD EPYC)."]}}